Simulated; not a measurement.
{"formula": "Re", "space_group": "P6_3/mmc", "property": "sound speeds, the Debye temperature, and rough estimates of the thermal conductivity", "method": {"name": "Christoffel's equation for sound, starting from the crystal as relaxed in BEEF-vdW", "program": "VASP 6.6.1", "run_in": "BEEF-vdW", "by_quantity": ["Debye temperature, longitudinal speed of sound, transverse speed of sound: BEEF-vdW, from the elastic constants"], "in_general": "The elastic constants, from strained cells in the ground state's own method, give the speeds and the Debye temperature. Cahill's model gives the conductivity of a glass, and Slack's formula a rough one for the crystal, with no scattering calculated and the anharmonicity guessed from Poisson's ratio. In our test on 51 measured crystals, with r²SCAN's elastic constants, Slack's was typically off by a factor of 2.6, either way. The ground state's own program gives the stresses. Our own scripts fit the elastic constants to them, and apply the published formulas."}, "values": {"longitudinal_sound_speed_of_a_polycrystal_in_km/s": 5.34, "shear_sound_speed_of_a_polycrystal_in_km/s": 2.9, "Debye_mean_of_the_sound_speeds_in_km/s": 3.23, "highest_sound_speed_in_any_direction_in_km/s": 5.66, "lowest_sound_speed_in_any_direction_in_km/s": 2.72, "acoustic_impedance_of_a_polycrystal_in_MRayl": 110.3, "Debye_temperature_from_the_elastic_constants_in_K": 391, "least_lattice_thermal_conductivity_at_300_K_by_Cahill's_model_in_W/(m_K)": 0.91, "lattice_thermal_conductivity_at_300_K_by_Slack's_formula_in_W/(m_K)": null}, "structure": {"cell": {"a": 2.777, "c": 4.487}, "sites": [["Re", "2c", "1/3", "2/3", 0.25]], "relaxed_in": "BEEF-vdW", "starting_structure": "a measured one from the Crystallography Open Database"}, "notes_on_the_results": {"notes": ["Sound, from the elastic constants by VASP's BEEF-vdW: in a polycrystal 5.34 km/s lengthwise and 2.90 in shear, from a bulk modulus of 357 GPa, a shear modulus of 174 GPa and a density of 20.64 g/cm³. Its acoustic impedance is 110.3 MRayl.", "The three waves' speeds in km/s are 5.42, 2.89 and 2.72 along a; 5.66, 2.72 and 2.72 along c. Over all directions they range from 2.72 to 5.66.", "Debye temperature: 391 K, from a mean speed of 3.23 km/s, which is over the single crystal's directions and weights the slowest waves most.", "Cahill's model gives 0.91 W/(m K) at 300 K for the conductivity that its lattice would have as a glass, which is roughly the least that it could have.", "In BEEF-vdW it is a metal, whose electrons carry and scatter heat, so Slack's estimate is left out."]}, "run_times": {"this_calculation": ["The learned potential PET-OMat, finite-difference Hessian to precondition DFT's relaxation, 4 runs (2 atoms): 1 to 9 s each on 4 vCPUs (AMD EPYC), summing to 19 s.", "VASP, BEEF-vdW relaxation in a fixed cell for the elastic constants, 4 runs (2 atoms, 15,138 k-points): from 69 s (1 step) to 1.7 h (6 steps) on 16 vCPUs, summing to 2.0 h.", "Together these used 32 vCPU-hours."]}}